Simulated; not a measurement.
{"formula": "Zr5Sb3P", "space_group": "P6_3/mcm", "property": "surface energy and work function", "of": {"face": "(1 0 -1 1)", "terminations": ["ZrSb, with ZrSb at 0.43 Å and Zr at 0.82 Å beneath it as cut", "Zr2P, with ZrSb at 0.74 Å beneath it as cut"]}, "method": {"name": "r²SCAN on a slab", "program": "dft", "known_error": "In our r²SCAN tests, work functions were 0.2 eV too low on average and up to 0.7 (37 faces of 16 crystals), and five elements' mean surface energies within 21% of measurement; compounds' are untested."}, "notes": ["The surface stress is rough: in our test on one face of a metal, it went from 0.8 to 1.9 N/m with the mesh and the thickness.", "The cut breaks 22.2 Zr–Zr (3.01 to 3.70 Å), 21.0 Zr–Sb (2.98 to 3.26 Å) and 3.7 Zr–P (2.61 Å) bonds per nm², for the two new faces together.", "The slab's two sides differ, so its energy and stress are their means, and any pair of numbers is in the order of the terminations.", "The slab is bare and stoichiometric. A learned potential (PET-OMat) chose its cut and starting positions, from which r²SCAN relaxed it, with its middle held. A reconstruction may have been missed, and no other thickness was tried.", "The values leave out spin–orbit coupling."], "structure": {"cell": {"a": 8.521, "c": 6.012}, "sites": [["Zr", "4d", "1/3", "2/3", 0], ["Zr", "6g", 0.2505, 0, 0.25], ["Sb", "6g", 0.6004, 0, 0.25], ["P", "2b", 0, 0, 0]], "relaxed_in": "r²SCAN", "starting_structure": "a calculated one from the Materials Project", "slab": {"atoms": 54, "thickness_A": 14.0, "surface_cell": {"a": 8.52, "b": 10.43, "gamma": 65.9}}}, "values": {"mean_surface_energy_J_per_m2": 1.19, "work_function_eV": [3.78, 3.83], "mean_tensile_surface_stress_averaged_over_directions_N_per_m": 1.6, "outer_atoms_move_out_from_slab_middle_A": [{"Sb": 0.04, "Zr": -0.19}, {"Zr": -0.35, "P": 0.33}]}, "ground_state": {"method": "r²SCAN", "program": "dft", "energy_above_hull_meV_per_atom": 19, "magnetic_order": "none"}, "notes_on_the_results": {"notes": ["Another cut of this face gives 1.17 J/m²."]}, "run_times": {"this_property": ["The learned potential PET-OMat, first guess at the structure, which DFT may not use (18 atoms): 11 s on 4 vCPUs (Intel Xeon).", "The learned potential PET-OMat, screening and relaxations of candidate slabs, 4 runs (at most 112 atoms): from 38 s (1 face) to 4.4 min (11 faces) on 16 vCPUs, summing to 6.8 min.", "r²SCAN relaxation in a fixed cell, 6 runs (cell with vacuum): from 42 s (36 atoms, 30 k-points, 4 steps) to 7.8 min (108 atoms, 12 k-points, 6 steps) on 16 vCPUs (Intel Xeon), summing to 19 min.", "r²SCAN single point, 9 runs: from 11 s (18 atoms, 539 k-points) to 5.0 min (54 atoms, 42 k-points, cell with vacuum) on 16 vCPUs, summing to 15 min.", "r²SCAN single point, 2 runs: 2.5 min (36 atoms, 308 k-points) and 2.6 min (18 atoms, 567 k-points) on 4 vCPUs.", "Together these used 11 vCPU-hours.", "These runs were for 6 cuts of its faces together."]}}